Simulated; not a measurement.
{"formula": "CaMo(BO3)2", "space_group": "C2/c", "property": "a calculation that gave no result", "of": {"calculation": "magnetocrystalline anisotropy", "settings": {"functional": "r2SCAN", "self-consistent": false}}, "method": {"name": "magnetocrystalline anisotropy, for the crystal as relaxed in r²SCAN+U (U = 2.7 eV on Mo)", "program": "dft"}, "notes": ["The remaining notes are on the crystal's structure and ground state.", "The gap in r²SCAN+U may be too narrow, but a U on Mo or W can also open a gap in a crystal that is really a metal.", "r²SCAN+U can choose the wrong magnetic order, or give one to a crystal that really has none."], "structure": {"cell": {"a": 8.364, "b": 9.18, "c": 6.008, "beta": 105.94}, "sites": [["Ca", "4e", 0, 0.1088, 0.25], ["Mo", "4e", 0, 0.6891, 0.25], ["B", "8f", 0.2141, 0.4091, 0.2181], ["O", "8f", 0.1083, 0.3055, 0.0924], ["O", "8f", 0.1276, 0.1308, 0.658], ["O", "8f", 0.1796, 0.4458, 0.7137]], "relaxed_in": "r²SCAN+U (U = 2.7 eV on Mo)", "starting_structure": "a calculated one from the Alexandria database"}, "ground_state": {"method": "r²SCAN+U", "program": "dft", "energy_above_hull_meV_per_atom": 67, "magnetic_order": "antiferromagnetic"}, "notes_on_the_results": {"notes": ["The anisotropy is not settled, since second variation couldn't be solved, and self-consistent runs alone aren't made for an order of so low a symmetry. The finest k-mesh has 75 points, with a smearing of 0.05 eV."]}, "run_times": {"this_calculation": ["r²SCAN single point with force-theorem magnetic anisotropy, stopped by an error (20 atoms, 50 k-points, spin-polarised): 47 s on 16 vCPUs (AMD EPYC).", "r²SCAN single point (20 atoms, 50 k-points, spin-polarised): 69 s on 4 vCPUs (AMD EPYC).", "r²SCAN single point (20 atoms, 75 k-points, spin-polarised): 24 s on 16 vCPUs (AMD EPYC).", "pymatgen, Ewald sums of magnetic dipoles: 1 s on 4 vCPUs (Intel Xeon).", "Together these used 24 vCPU-minutes."]}}